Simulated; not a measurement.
{"formula": "Cs2S2O6", "space_group": "P6_3mc", "property": "lattice thermal conductivity", "of": {"temperature_K": 600}, "method": {"name": "the phonons' Boltzmann equation with three-phonon, four-phonon and isotope scattering, and wave-like tunnelling between branches, on forces from r²SCAN", "program": "The DFT code, phono3py 4.13 and FourPhonon 1.3, with our own scripts for the force constants", "known_error": "In our tests near 300 K, some in PBEsol, crystals that were too anharmonic for this method or had imaginary modes came out at 0.3 to 4 times the measured value."}, "notes": ["An element's sites are numbered in the order in which the structure lists them.", "Wavevectors q are in the reciprocal axes of the conventional cell.", "The remaining notes are on the crystal's structure and ground state.", "The gap in r²SCAN is typically 20 to 30% too narrow, by our tests."], "caution": "Some of these results are doubtful; see the notes after them.", "values": {"conductivity_W_per_m_K": null}, "structure": {"cell": {"a": 6.349, "c": 11.672}, "sites": [["Cs", "2a", 0, 0, 0], ["Cs", "2b", "1/3", "2/3", 0.2395], ["S", "2b", "1/3", "2/3", 0.7207], ["S", "2b", "1/3", "2/3", 0.9053], ["O", "6c", 0.2044, 0.7956, 0.6909], ["O", "6c", 0.4619, 0.5381, 0.9376]], "relaxed_in": "r²SCAN", "starting_structure": "a measured one from the Crystallography Open Database"}, "ground_state": {"method": "r²SCAN", "program": "dft", "energy_above_hull_meV_per_atom": 18, "magnetic_order": "none"}, "notes_on_the_results": {"notes": ["The conductivity isn't settled, since at 600 K the calculated widths of its phonons are on average 35.7% of their frequencies, counting none as over 100%, and we trust this perturbation theory only up to 8%. Without four-phonon scattering, whose calculated rates are unsure once they are so high, the mean width would be 8.2%. The fitted force constants give no imaginary phonon.", "The solution itself came to 0.94 W/(m K), as a mean over directions. That and the figures below may be far off, and count as no values. In our tests, crystals that were too anharmonic mostly came out at 0.4 to 0.9 times their measured conductivities, but CuI at 4 times. The force constants were fitted to the forces in 70 randomly displaced supercells, with Born charges found by perturbation theory with r²SCAN.", "By direction, the solution came to 1.21 W/(m K) in the plane of a and b, and 0.39 along c.", "The heat capacity is 1.78 MJ/(m³ K). In displacements as large as classical thermal motion's, the cubic forces are 21% of the harmonic ones. The strongest bonds set that figure, which says little of a loosely held atom. Over all the modes, most of which carry little heat, the phonons' widths are on average 35.7% of their frequencies, and would be 8.2% without four-phonon scattering. Four-phonon collisions make 43% of the scattering of those that carry the heat.", "Half of the heat is carried by phonons below 30 cm⁻¹, and nine tenths below 571, in a spectrum that reaches 1268 and whose widest gap runs from 688 to 980. Half is carried by free paths of over 2.1 nm, in modes that hold 0.88% of the heat capacity. Half is carried by phonons that are faster than 1.5 km/s, and half by those that live longer than 1.2 ps. These medians follow whichever modes still carry the heat, so more scattering can raise them. Those figures are of the mean over directions. In the worst one, half of the heat is carried by modes that hold 0.38% of the heat capacity, and the carriers' velocities have a median component that way of 1.2 km/s, and their lifetimes a median of 1.3 ps. In the best, those are 0.54%, 1.2 km/s and 1.2 ps.", "By frequency, in steps of 100 cm⁻¹ from zero, the shares of the heat are 80, 2, 0, 0, 0 and 16%, with 2% above 600. By branch, counted from the lowest at each wavevector, the first 6 carry 20, 14, 21, 5, 6 and 1%, and the other 54 together 34%.", "These are the 8 modes with the largest shares of the heat on this mesh of 405 wavevectors, each with its number of equivalent wavevectors, its frequency, speed and lifetime, and their joint share: branch 3 at q = (1/9, 0, 0), ×6, 21 cm⁻¹, 3.0 km/s, 4.5 ps, 9.9%; branch 1 at q = (1/9, 0, 0), ×6, 10 cm⁻¹, 1.5 km/s, 9.5 ps, 5.2%; branch 3 at q = (1/9, 0, 1/5), ×12, 25 cm⁻¹, 2.7 km/s, 1.5 ps, 4.4%; branch 1 at q = (1/9, 0, 1/5), ×12, 13 cm⁻¹, 1.4 km/s, 4.3 ps, 3.2%; branch 45 at q = (1/9, 0, 1/5), ×12, 571 cm⁻¹, 5.3 km/s, 0.41 ps, 2.8%; branch 2 at q = (1/9, 0, 0), ×6, 11 cm⁻¹, 1.5 km/s, 4.5 ps, 2.6%; branch 2 at q = (1/9, 0, 1/5), ×12, 14 cm⁻¹, 1.5 km/s, 2.8 ps, 2.5%; branch 45 at q = (1/9, 1/9, 2/5), ×12, 574 cm⁻¹, 2.6 km/s, 1.3 ps, 2.2%. The modes nearest Γ also stand for the longer waves that the mesh misses, so their shares, and those of the lowest frequencies, depend on the mesh. The four-phonon rates are sampled at random, so the lifetime and share of a mode that is scattered mostly that way can be far off.", "It would be 34% higher without four-phonon scattering, the same with one isotope of each element, and the same by relaxation times, which treat every collision as resisting the flow. Tunnelling between modes gives 88% of it, or 0.82 W/(m K), which is left out of the shares of the heat above. In grains of 100 nm, whose walls scatter every phonon, it is 0.93 W/(m K), or 99% as much. That includes 0.82 W/(m K) of tunnelling, which was calculated again with the walls' scattering added to the modes' widths. Of the heat in those grains, tunnelling aside, half is carried below 32 cm⁻¹ and nine tenths below 571, and the lowest three branches carry 53%. With tunnelling, the conductivity within such a grain is 1.20 W/(m K) along a, 1.20 along b and 0.39 along c. Tunnelling isn't calculated again for the mean values without four-phonon scattering and with one isotope of each element, but is held at 0.82 W/(m K).", "By the fitted force constants, the lowest optical mode at Γ is 35 cm⁻¹, moving the atoms mostly perpendicular to c, with 61% of its kinetic energy on Cs (41% on Cs2 and 20% on Cs1), 24% on O (16% on O2) and 15% on S; and the lowest mode of the waves that double the cell, at A, is 22 cm⁻¹, moving the atoms mostly perpendicular to c, with 63% of its kinetic energy on Cs (33% on Cs2 and 31% on Cs1), 22% on O (12% on O2 and 11% on O1) and 14% on S. Under 40 cm⁻¹ the fit can be off by tens of cm⁻¹, and can hide a weak instability. A mode can be low because its atoms are heavy, so these shares needn't show which atom is held most loosely.", "At 600 K its phonons are strongly damped. Heat then also shifts their frequencies, which is left out, and can change the value by a third or more. The widths and the four-phonon share may be too high, and the conductivity too low, since the crystal has stiff bonds, with phonons up to 1268 cm⁻¹, and where such bonds swing, as in a molecular ion, this method can overstate four-phonon scattering.", "A separate calculation of its harmonic spectrum, by frozen waves, found no imaginary mode at its own wavevectors."]}, "run_times": {"this_property": ["Drawing of randomly displaced supercells: 2 s on 4 vCPUs (AMD EPYC).", "r²SCAN single point, 66 runs: from 6 s (80 atoms, 2 k-points) to 27 s (100 atoms, 6 k-points) on 16 vCPUs (AMD EPYC), summing to 12 min.", "r²SCAN single point, 8 runs: from 15 s to 17 s (both of those: 80 atoms, 1 k-point) on 4 vCPUs (AMD EPYC), summing to 2.1 min.", "r²SCAN DFPT permittivity and Born charges with their ground state (20 atoms, 32 k-points, further k-points of its own for the field's response): 12 s on 16 vCPUs (AMD EPYC).", "phono3py and FourPhonon, phonon Boltzmann transport with three-phonon scattering and randomly sampled four-phonon processes, after a fit of force constants to given forces (20 atoms, 405 three-phonon q-points): 4.0 min on 16 vCPUs (AMD EPYC).", "Together these used 4.6 vCPU-hours."]}}